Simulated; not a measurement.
{"formula": "LaSe", "space_group": "Fm-3m", "property": "relaxed structure and ground state", "method": {"name": "PBEsol", "program": "dft", "in_general": "The crystal is relaxed with density functional theory in a plane-wave PAW code, using PBEsol, a GGA functional, with spin. DFT starts from a learned potential's guess (PET-MAD or PET-OMat) where that lies near the starting structure, and from the starting structure too where the guess goes far. A few collinear magnetic orders are tried wherever a moment survives, and the relaxation keeps the starting symmetry unless such an order lowers it. All this is at 0 K, for perfectly ordered crystals, without zero-point energy, spin–orbit coupling, a Hubbard U or long-range dispersion forces."}, "values": {"volume_Å3_per_atom": 27.26, "density_g_per_cm3": 6.64, "formation_energy_eV_per_atom": -2.028, "band_gap_eV": 0.0, "magnetic_order": "none"}, "structure": {"cell": {"a": 6.019}, "sites": [["La", "4a", 0, 0, 0], ["Se", "4b", 0.5, 0.5, 0.5]], "relaxed_in": "PBEsol", "starting_structure": "a measured one from the Crystallography Open Database", "before_relaxation": {"space_group": "Fm-3m", "cell": {"a": 6.044}, "sites": [["La", "4a", 0, 0, 0], ["Se", "4b", 0.5, 0.5, 0.5]]}}, "measured": ["Measured at an unlisted temperature: a = 6.044 Å (Inorganic Materials (USSR) 5, 217, 1969; COD 1539378). The relaxed volume is 1.2% smaller."], "notes_on_the_results": {"notes": ["Relaxed LaSe: space group Fm-3m, 2 atoms in the primitive cell, 27.26 Å³ per atom, 6.64 g/cm³", "Neighbours: La has 6 Se at 3.01 Å [LaSe₆ octahedron]. Se has 6 La at 3.01 Å.", "Formation energy: −2.028 eV per atom, from double hcp La (space group P6_3/mmc) and trigonal Se (space group P3_121).", "Magnetism: no moments. No lower state came from starting with parallel spins.", "Band gap (PBEsol): none, so it is a metal. The density of states at the Fermi level, averaged over about 0.1 eV, is 0.64 per eV per atom."]}, "run_times": {"this_calculation": ["PBEsol single point, 4 runs (2 atoms): from 1 s (1,024 k-points, light settings) to 4 s (1,024 k-points, spin-polarised, light settings) on 4 vCPUs, summing to 10 s.", "PBEsol relaxation, 2 runs (2 atoms): 5 s (12×12×12 k-mesh, 5 steps) and 7 s (16×16×16 k-mesh, 4 steps) on 4 vCPUs (AMD EPYC).", "PBEsol single point with band energies (2 atoms, 9×9×9 k-mesh, bands at 145 k-points): 2 s on 4 vCPUs (Intel Xeon).", "Together these used 96 vCPU-seconds."]}}